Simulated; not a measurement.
{"formula": "Ac2AgAu3", "space_group": "Pmm2", "property": "relaxed structure and formation energy", "method": {"name": "r²SCAN", "program": "dft", "known_error": "On alloys and other crystals with few anions or none in our tests, it missed measured formation enthalpies by 0.05 eV per atom and volumes by 1.5% on average."}, "notes": ["A learned potential took the relaxation's first steps, and DFT finished it. No distortion of lower symmetry was looked for, except any that an order of spins or orbitals brings, so the crystal may be unstable against one.", "The values with spin–orbit coupling rest on a further run, with no atom moved. All the others leave it out.", "The hull is built from a list of measured and predicted phases of these elements, in the same method. Most of those were relaxed by a learned potential and then loosely by DFT, which in a few left the potential's cell as it was.", "In our tests the cohesive energies of 22 transition metals missed by 0.4 eV per atom on average, and a compound carries its elements' errors in proportion.", "The states at the Fermi level are averaged over about 0.1 eV.", "A label such as Ac1 counts that element's sites, in the structure's order.", "The formation energy is relative to fcc Ac, fcc Ag and fcc Au.", "Our list of phases has no other structure of this formula, so none was compared.", "Actinium has no stable isotope, so this crystal is radioactive."], "values": {"formation_energy_eV_per_atom": -0.787, "energy_above_hull_meV_per_atom": 0, "cohesive_energy_eV_per_atom": 4.15, "band_gap_eV": 0.0, "states_at_fermi_level_per_eV_per_atom": 0.55, "unenhanced_sommerfeld_coefficient_mJ_per_K2_per_mol_of_atoms": 1.31, "density_g_per_cm3": 12.03, "volume_Å3_per_atom": 26.52, "magnetic_order": "none", "formation_energy_with_spin_orbit_eV_per_atom": -0.795, "band_gap_with_spin_orbit_eV": 0.0, "states_at_fermi_level_with_spin_orbit_per_eV_per_atom": 0.56, "dimensions_of_bonding": 3, "is_polar": true, "nearest_neighbours_Å": {"Ag–Au": 2.74, "Au–Au": 2.79, "Ac–Au": 3.38}, "neighbours": {"Ac1": "10 Au (4 at 3.39, 2 at 3.40 and 4 at 3.46 Å), 2 Ag at 3.44 Å and 2 Ac at 4.00 Å", "Ac2": "8 Au (6 at 3.38 and 2 at 3.42 Å), 4 Ag at 3.45 Å and 2 Ac at 4.00 Å", "Ag": "3 Au (2 at 2.74 and 1 at 2.75 Å) and 6 Ac (2 at 3.44 and 4 at 3.45 Å)", "Au1": "1 Ag at 2.75 Å, 2 Au at 2.80 Å and 6 Ac (4 at 3.38 and 2 at 3.40 Å)", "Au2": "3 Au (1 at 2.79 and 2 at 2.80 Å) and 6 Ac (2 at 3.38 and 4 at 3.39 Å)", "Au3": "2 Ag at 2.74 Å, 1 Au at 2.79 Å and 6 Ac (2 at 3.42 and 4 at 3.46 Å)"}, "shortest_distances_of_other_pairs_Å": {"Ag–Ag": 4.0}, "lowest_mixture_of_other_formulas": [{"formula": "Ac3Ag2Au4", "space_group": "C2/m", "share_of_atoms": 0.75, "formation_energy_eV_per_atom": -0.74, "structure_is_from": "OQMD"}, {"formula": "AcAu2", "space_group": "P6/mmm", "share_of_atoms": 0.25, "formation_energy_eV_per_atom": -0.919, "structure_is_by_analogy": true}], "energy_above_that_mixture_meV_per_atom": -2}, "structure": {"cell": {"a": 3.999, "b": 4.798, "c": 8.293}, "sites": [["Ac", "1a", 0, 0, 0], ["Ac", "1b", 0, 0.5, 0.4867], ["Ag", "1c", 0.5, 0, 0.6623], ["Au", "1c", 0.5, 0, 0.3311], ["Au", "1d", 0.5, 0.5, 0.1581], ["Au", "1d", 0.5, 0.5, 0.8217]], "relaxed_in": "r²SCAN", "before_relaxation": {"source": "a guess, made by putting other elements into another crystal's structure, and relaxing or resizing it with learned potentials", "space_group": "Pmm2", "cell": {"a": 3.949, "b": 4.804, "c": 8.309}, "sites": [["Ac", "1a", 0, 0, 0], ["Ac", "1b", 0, 0.5, 0.4852], ["Ag", "1c", 0.5, 0, 0.6612], ["Au", "1c", 0.5, 0, 0.3303], ["Au", "1d", 0.5, 0.5, 0.1578], ["Au", "1d", 0.5, 0.5, 0.8224]]}}, "notes_on_the_results": {"notes": ["The relaxed crystal is itself among the listed phases, one built by analogy with a form of Ce₂AgAu₃.", "No lower state came from starting with parallel or opposed spins."]}, "run_times": {"relaxation_and_ground_state": ["The learned potential PET-MAD, first guess at the structure, which DFT may not use (6 atoms): 11 s on 4 vCPUs (Intel Xeon).", "r²SCAN single point, 10 runs: from 38 s (6 atoms, 216 k-points, light settings) to 2.8 min (12 atoms, 108 k-points, spin-polarised, light settings) on 4 vCPUs (Intel Xeon), summing to 17 min.", "r²SCAN single point, 2 runs (12 atoms, 108 k-points, spin-polarised, light settings): 47 to 63 s each on 16 vCPUs (Intel Xeon).", "r²SCAN relaxation (6 atoms, 252 k-points, 5 steps): 3.4 min on 4 vCPUs (Intel Xeon).", "r²SCAN single point with band energies (6 atoms, 280 k-points, bands at 250 k-points): 42 s on 16 vCPUs (Intel Xeon).", "r²SCAN single point with density of states (6 atoms, 120 k-points, 960-point k-mesh for the density of states): 70 s on 4 vCPUs (Intel Xeon).", "r²SCAN+SOC single point with density of states (6 atoms, 120 k-points, 960-point k-mesh for the density of states): 2.4 min on 16 vCPUs (Intel Xeon).", "Together these used 2.8 vCPU-hours."]}}